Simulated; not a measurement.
{"formula": "Pb4MnSb3O13", "space_group": "Cm", "property": "Mössbauer parameters", "of": {"nucleus": "121Sb"}, "method": {"name": "r²SCAN", "program": "dft", "known_error": "In our tests its isomer shifts missed 16 measured ones by 0.5 mm/s on average, and its quadrupole couplings missed 83 measured ones of various elements, three of them Sb's, by 10% in the median."}, "notes": ["The parameters are for atoms at rest. Velocities are for the γ ray of 37.13 keV. They are calculated without the U, on the structure and in the magnetic order that r²SCAN+U gave. The coupling is eQVzz, for the ground level's tabulated quadrupole moment Q of −543 mb (Stone, IAEA, INDC(NDS)-0833, 2021). A site's number counts its element's sites in the structure's order.", "The hyperfine field rests on the calculated magnetic order, leaves out its orbital and dipolar parts, and isn't given as a value. At Sb in Pd₂MnSb it was 15% too large (Phys. Rev. C 13, OSTI 7362589).", "The isomer shift is against InSb, from the density at the nucleus by a straight line that is fitted to the measured shifts of 16 sites. In our tests that line put InSb itself at +0.47 mm/s, and not at zero. How well it ranks similar crystals hasn't been tested.", "Spin–orbit coupling is left out, which can move the gradients at and beside Pb and Sb. In our tests it moved some heavy elements' by next to nothing, and Bi's in Bi₂Se₃ by over half.", "The gradients are those of the magnetic state, whose order, uneven filling of the orbitals or slight distortion can give a site a gradient or an asymmetry that the structure's symmetry forbids.", "The remaining notes are on the crystal's structure and ground state.", "In our tests on oxides, the gap in r²SCAN with a U missed measured ones by 0.5 eV on average, and was about as often too wide as too narrow.", "r²SCAN+U can choose the wrong magnetic order, or give one to a crystal that really has none."], "caution": "The crystal's structure or ground state is in some doubt; see the notes after the results.", "values": {"sites": {"Sb1": {"isomer_shift_mm_per_s": 7.69, "quadrupole_coupling_mm_per_s": 9.25, "Vzz_1e21_V_per_m2": -21.1, "asymmetry": 0.01, "Vzz_axis": "towards a neighbouring O", "contact_hyperfine_field_T": null}, "Sb2": {"isomer_shift_mm_per_s": 8.11, "quadrupole_coupling_mm_per_s": 3.96, "Vzz_1e21_V_per_m2": -9.04, "asymmetry": 0.31, "Vzz_axis": "towards a neighbouring O", "contact_hyperfine_field_T": null}}, "mean_isomer_shift_mm_per_s": 7.97}, "structure": {"cell": {"a": 12.683, "b": 7.422, "c": 7.551, "beta": 125.09}, "sites": [["Pb", "2a", 0, 0, 0], ["Pb", "2a", 0.0033, 0, 0.5004], ["Pb", "4b", 0.2442, 0.2488, 0.4922], ["Mn", "2a", 0.4983, 0, 0.9944], ["Sb", "2a", 0.4986, 0, 0.4999], ["Sb", "4b", 0.2489, 0.2509, 0.9982], ["O", "2a", 0.1764, 0, 0.9286], ["O", "2a", 0.4206, 0, 0.6549], ["O", "2a", 0.5795, 0, 0.3468], ["O", "2a", 0.8197, 0, 0.0647], ["O", "2a", 0.8767, 0, 0.6238], ["O", "4b", 0.1217, 0.3011, 0.6848], ["O", "4b", 0.1243, 0.3086, 0.0662], ["O", "4b", 0.3728, 0.1956, 0.9267], ["O", "4b", 0.3746, 0.2009, 0.3145]], "relaxed_in": "r²SCAN+U (U = 1.7 eV on Mn)", "starting_structure": "a guess, made by putting other elements into another crystal's structure, and relaxing or resizing it with learned potentials"}, "ground_state": {"method": "r²SCAN+U", "program": "dft", "energy_above_hull_meV_per_atom": 0, "magnetic_order": "antiferromagnetic"}, "notes_on_the_results": {"notes": ["At Sb1 the calculation gives a contact hyperfine field of size 3.6 T.", "At Sb2 the calculation gives a contact hyperfine field of size 0.5 to 12.6 T.", "By Löwdin's projections, Sb1's valence shell holds 1.00 s and 1.77 p electrons, of which the p orbital along the axis of Vzz holds 0.60 electrons, and the two across it 0.59 each on average; Sb2's valence shell holds 0.99 s and 1.76 p electrons, of which the p orbital along the axis of Vzz holds 0.59 electrons, and the two across it 0.59 each on average. These counts move charge from anions to cations, so they compare only between sites with like neighbours, and to about 0.03 electron. In our tests an imbalance of under 0.2 electron followed the gradient poorly. In a few test crystals an s electron was worth about −19 mm/s of shift, and a p electron +1.", "The remaining notes are on the crystal's structure and ground state.", "The spins lie 7.3 Å or more apart and hardly couple, so they would be paramagnetic at all but the lowest temperatures.", "The electrons with a U may settle in several states, and this is the lowest that a search found in this cell."]}, "run_times": {"this_property": ["r²SCAN single point, 3 runs (42 atoms, spin-polarised): from 80 s (18 k-points) to 4.9 min (64 k-points) on 16 vCPUs (Intel Xeon), summing to 11 min.", "r²SCAN single point with electric field gradients (42 atoms, 64 k-points, spin-polarised): 3.6 min on 16 vCPUs (Intel Xeon).", "Together these used 3.8 vCPU-hours."]}}